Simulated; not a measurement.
{"material": "amorphous SiO₂/largely crystalline HfO₂ with an oxide layer of 75% Al and 25% Sc", "family": "dipole layers between amorphous silica and largely crystalline hafnia", "design": {"dopant": "Sc", "codopant": "Al", "share": 75}, "added_cations_1e14_per_cm2": {"Al": 5.44, "Sc": 1.81}, "method": "Learned potentials made this structure. NEP89 quenched the two films, and PET-MAD relaxed them, and then, with every mass set to 25 u, melted the middle of the stack at 5000 K, held it at 3200 K for 4.5 ps, cooled it to 1400 K in 9 ps and then to 100 K, and relaxed it. r²SCAN at 500 eV (PAW, Γ point, dipole correction) then relaxed it for up to 12 steps, towards 0.12 eV/Å. Atoms tagged 0 stayed where the potentials put them, and those tagged 2 moved as one body. The undoped stacks' and crystalline oxides' values were calculated beforehand in the DFT code, with the same PAW files. A threshold shift is the vacuum step of a blank, which is the same stack with a layer of HfO₂, less this stack's.", "check_against_measurements": "This method missed its check: for six elements, differences between mean shifts were 0.32 V off, where 0.25 was allowed and predicting no change gives 0.44. That supports a large change's direction, and not its size. The other quantities are unchecked. Measured with Al alone, in other stacks: +40 mV for each 10¹⁴/cm² (Suarez-Segovia et al., IEEE Electron Device Letters), and +0.12 V for 0.56 nm of its oxide (Zheng et al., IEEE Transactions on Electron Devices, 2022). Measured with Sc alone, in other stacks: −0.05 V for a whole film of its oxide, with fixed charge taken out (Adachi et al., ECS Transactions 11(4), 157, 2007).", "limits": "There is no silicon channel, gate metal or fixed charge, and the layer was put at the interface by hand. The potentials have no explicit long-range electrostatics. PET-MAD's energies favour large dipoles more than r²SCAN's do, so it probably exaggerates differences between layers. The slab's free faces can set its gap. The melt's height is fixed by an assumed volume for each oxide, which the added thickness mostly repeats.", "note": "This is one small glass. Its step scatters from glass to glass by 0.6 to 1.2 V, depending on the layer, so only the mean of many is a prediction. A state's shares are as the DFT code divides it among the atoms, and another division would give other shares.", "zero_of_the_shifts": "The blank only adds HfO₂ to HfO₂, which should shift nothing, yet its vacuum step lies 0.26 ± 0.05 V from that of the stack with no layer, for an unknown cause. So the zero of these shifts is unsure by about that much, and those from the blank were mostly more negative than the measured ones.", "threshold_shift_of_all_cells_V": {"mean": 0.098, "standard_error": 0.076, "cells": 128, "mean_from_the_stack_with_no_layer": 0.363}, "r2SCAN": {"vacuum_step_hafnia_less_silica_eV": -1.85, "slab_gap_eV": 3.541, "highest_filled_state_shares": {"O": 0.94, "Si": 0.0, "Hf": 0.0, "Al": 0.05, "Sc": 0.0}, "lowest_empty_state_shares": {"O": 0.4, "Si": 0.0, "Hf": 0.57, "Al": 0.01, "Sc": 0.02}, "threshold_shift_V": 0.231, "largest_force_left_eV_per_angstrom": 0.056, "dopants": {"Al": {"effective_coordination_number": 3.9, "oxygen_bond_angstrom": 1.775, "share_of_its_oxygens_on_Si": 0.44, "share_of_its_oxygens_on_Hf": 0.39}, "Sc": {"effective_coordination_number": 5.27, "oxygen_bond_angstrom": 2.114, "share_of_its_oxygens_on_Si": 0.09, "share_of_its_oxygens_on_Hf": 0.64}}, "Si_O_Si_bridges": 41, "oxygens_on_one_Si": 14, "O_O_bonds": 0}, "structure_from_the_learned_potentials": {"cell_angstrom": [10.5, 10.5, 29.0], "elements": "O O O O O O Si Si O Si Si O Si Si O O O Si O O O O O Si O Si O O O O O O Si O O Si Si Si O Si O O O O Si O O O Si O O Si Si Si O Si O O O Si O Si O O O Si O O O Si O O O Hf O Hf O O Hf O O O O O Hf Hf O O O O O O Hf O Hf O O O O Hf O O O O O O Hf Hf Hf Hf O O Hf O O O Hf Hf O O O Hf O O O Hf Hf Hf O Hf O O O Hf Hf O O Hf O O O O O Hf O Al Sc O O O Al Sc Al O O O O O O Al Al O O Al", "tags": "01001011010111000000111110000110010111011001010100001110001000111111111121122112221212221211211211112221111212112222212221212222212112111211211111111111111111111111", "positions_angstrom": [[6.141, 8.973, 7.656], [8.954, 5.086, 13.405], [9.391, 1.949, 9.415], [10.166, 5.298, 6.609], [0.962, 7.856, 10.267], [6.963, 2.756, 8.768], [8.341, 3.226, 9.562], [9.248, 1.125, 12.729], [1.742, 6.793, 5.837], [4.964, 8.583, 10.529], [8.683, 5.002, 7.216], [8.618, 0.453, 11.421], [8.004, 3.893, 12.715], [2.732, 9.473, 14.632], [5.403, 3.307, 6.81], [3.148, 7.397, 8.014], [1.824, 9.548, 8.339], [3.17, 6.574, 6.61], [3.683, 3.306, 8.788], [4.172, 9.455, 9.405], [6.582, 8.44, 10.455], [8.51, 2.437, 13.3], [8.972, 7.419, 10.93], [3.785, 2.953, 10.537], [4.411, 7.042, 10.565], [0.199, 6.823, 6.36], [8.494, 9.266, 6.932], [4.538, 7.1, 5.881], [6.724, 8.22, 5.36], [2.324, 2.764, 11.259], [0.941, 5.477, 14.641], [7.877, 6.436, 6.994], [0.592, 8.653, 8.926], [0.431, 3.843, 12.524], [10.077, 9.801, 9.409], [9.021, 0.417, 9.854], [10.47, 7.674, 11.535], [4.578, 0.404, 12.514], [7.638, 0.006, 9.17], [7.42, 7.392, 11.372], [7.348, 7.742, 12.963], [3.407, 5.007, 6.861], [8.854, 4.558, 8.789], [0.501, 6.359, 12.259], [5.357, 8.448, 6.299], [6.542, 4.217, 13.206], [4.016, 9.436, 6.641], [3.302, 0.042, 13.505], [8.147, 7.855, 6.15], [7.968, 3.675, 6.53], [6.979, 1.038, 6.822], [7.304, 10.127, 7.643], [1.378, 2.56, 12.585], [5.246, 5.655, 10.316], [7.126, 1.511, 15.75], [4.506, 4.257, 7.777], [0.11, 7.644, 7.762], [5.345, 5.358, 8.69], [4.488, 1.605, 11.339], [3.329, 9.028, 8.089], [9.567, 7.525, 5.382], [6.842, 2.643, 7.158], [8.133, 3.622, 11.107], [8.85, 0.021, 13.955], [4.749, 9.449, 11.855], [8.555, 1.555, 16.64], [4.577, 4.314, 10.975], [2.508, 7.913, 14.375], [6.711, 5.956, 10.98], [0.109, 5.208, 13.293], [0.011, 8.89, 12.571], [0.328, 1.288, 12.448], [10.346, 3.61, 23.638], [3.286, 9.47, 18.002], [8.528, 5.284, 18.118], [10.344, 10.3, 22.112], [5.095, 9.182, 21.825], [8.345, 0.31, 17.709], [4.93, 6.706, 19.55], [5.094, 6.46, 21.626], [5.095, 3.93, 21.816], [6.843, 3.611, 23.635], [3.245, 5.439, 19.872], [8.594, 9.185, 21.82], [5.098, 1.433, 19.491], [6.844, 5.049, 22.106], [10.347, 6.416, 23.578], [10.342, 1.167, 23.589], [6.954, 2.594, 19.845], [1.594, 9.18, 21.821], [0.013, 5.193, 19.971], [6.801, 5.347, 20.032], [1.594, 7.708, 23.21], [3.334, 0.115, 19.932], [1.613, 1.648, 15.906], [8.596, 3.935, 21.824], [1.449, 3.268, 17.273], [0.709, 5.936, 17.651], [8.507, 2.854, 17.663], [6.789, 9.254, 18.023], [5.102, 1.209, 21.628], [8.595, 6.462, 21.623], [3.342, 8.856, 23.64], [6.967, 10.498, 19.881], [3.333, 7.958, 19.564], [5.339, 3.885, 15.661], [6.882, 4.043, 18.477], [1.595, 2.461, 23.214], [8.433, 6.79, 19.532], [5.094, 7.709, 23.212], [1.622, 8.304, 17.765], [3.607, 2.072, 16.23], [10.347, 5.047, 22.106], [3.345, 6.413, 23.582], [1.599, 6.457, 21.624], [10.343, 8.857, 23.637], [3.344, 10.294, 22.112], [10.356, 7.69, 17.195], [6.844, 6.417, 23.581], [6.845, 8.858, 23.638], [8.596, 1.215, 21.629], [1.663, 1.461, 19.501], [1.596, 3.928, 21.82], [9.992, 1.602, 15.971], [3.346, 3.608, 23.637], [3.346, 5.046, 22.107], [8.594, 7.712, 23.208], [5.096, 2.463, 23.211], [3.347, 1.166, 23.581], [8.707, 1.265, 19.587], [1.591, 1.208, 21.631], [6.712, 7.886, 19.608], [5.27, 5.32, 18.002], [6.845, 10.3, 22.113], [10.316, 4.176, 18.222], [10.332, 0.141, 20.018], [10.395, 2.577, 19.46], [8.595, 2.462, 23.215], [5.534, 2.635, 17.812], [3.371, 2.6, 19.248], [6.849, 1.168, 23.589], [1.203, 10.158, 14.94], [5.152, 0.02, 18.031], [1.615, 6.757, 19.484], [9.691, 8.102, 15.3], [5.381, 2.225, 16.062], [3.556, 3.824, 17.381], [1.928, 2.422, 14.099], [6.057, 6.361, 15.284], [10.23, 7.702, 19.389], [10.292, 9.349, 14.196], [7.601, 7.562, 14.85], [5.374, 4.93, 14.25], [8.353, 7.906, 17.671], [5.069, 7.898, 17.636], [3.825, 5.421, 13.728], [3.527, 9.688, 16.018], [6.929, 9.269, 15.685], [5.822, 0.693, 13.54], [2.599, 6.15, 14.686], [4.913, 6.436, 16.605], [3.291, 5.809, 16.368], [1.84, 0.507, 17.764], [7.09, 0.114, 14.555]]}, "structure_after_r2SCAN": {"cell_angstrom": [10.5, 10.5, 29.0], "elements": "O O O O O O Si Si O Si Si O Si Si O O O Si O O O O O Si O Si O O O O O O Si O O Si Si Si O Si O O O O Si O O O Si O O Si Si Si O Si O O O Si O Si O O O Si O O O Si O O O Hf O Hf O O Hf O O O O O Hf Hf O O O O O O Hf O Hf O O O O Hf O O O O O O Hf Hf Hf Hf O O Hf O O O Hf Hf O O O Hf O O O Hf Hf Hf O Hf O O O Hf Hf O O Hf O O O O O Hf O Al Sc O O O Al Sc Al O O O O O O Al Al O O Al", "tags": "01001011010111000000111110000110010111011001010100001110001000111111111121122112221212221211211211112221111212112222212221212222212112111211211111111111111111111111", "positions_angstrom": [[6.141, 8.973, 7.656], [8.915, 5.076, 13.362], [9.391, 1.949, 9.415], [10.166, 5.298, 6.609], [1.021, 7.804, 10.207], [6.963, 2.756, 8.768], [8.349, 3.221, 9.534], [9.233, 1.146, 12.65], [1.742, 6.793, 5.837], [5.054, 8.625, 10.49], [8.683, 5.002, 7.216], [8.537, 0.485, 11.378], [7.991, 3.88, 12.647], [2.648, 9.404, 14.353], [5.403, 3.307, 6.81], [3.148, 7.397, 8.014], [1.824, 9.548, 8.339], [3.17, 6.574, 6.61], [3.683, 3.306, 8.788], [4.172, 9.455, 9.405], [6.643, 8.376, 10.275], [8.514, 2.446, 13.254], [9.008, 7.302, 10.74], [3.754, 2.996, 10.473], [4.446, 7.101, 10.599], [0.199, 6.823, 6.36], [8.494, 9.266, 6.932], [4.538, 7.1, 5.881], [6.724, 8.22, 5.36], [2.252, 2.77, 11.063], [0.936, 5.366, 14.515], [7.877, 6.436, 6.994], [0.592, 8.653, 8.926], [0.35, 3.831, 12.358], [10.077, 9.801, 9.409], [9.019, 0.42, 9.836], [10.461, 7.629, 11.41], [4.531, 0.47, 12.427], [7.638, 0.006, 9.17], [7.469, 7.345, 11.214], [7.43, 7.77, 12.783], [3.407, 5.007, 6.861], [8.854, 4.558, 8.789], [0.465, 6.365, 12.224], [5.357, 8.448, 6.299], [6.504, 4.144, 13.054], [4.016, 9.436, 6.641], [3.174, -0.071, 13.168], [8.147, 7.855, 6.15], [7.968, 3.675, 6.53], [6.979, 1.038, 6.822], [7.304, 10.127, 7.643], [1.333, 2.571, 12.392], [5.222, 5.681, 10.306], [7.186, 1.52, 15.466], [4.506, 4.257, 7.777], [0.11, 7.644, 7.762], [5.345, 5.358, 8.69], [4.458, 1.677, 11.296], [3.329, 9.028, 8.089], [9.567, 7.525, 5.382], [6.842, 2.643, 7.158], [8.16, 3.619, 11.065], [8.822, 0.003, 13.824], [5.079, 9.596, 11.787], [8.62, 1.555, 16.298], [4.516, 4.357, 10.95], [2.323, 7.869, 14.091], [6.711, 5.918, 10.936], [0.063, 5.167, 13.191], [-0.065, 8.924, 12.335], [0.296, 1.287, 12.307], [10.407, 3.656, 23.242], [3.344, 9.472, 17.68], [8.58, 5.264, 17.722], [10.406, 10.346, 21.717], [5.156, 9.228, 21.43], [8.46, 0.278, 17.33], [5.002, 6.71, 19.169], [5.155, 6.506, 21.231], [5.156, 3.976, 21.421], [6.904, 3.657, 23.24], [3.308, 5.465, 19.505], [8.656, 9.231, 21.424], [5.185, 1.452, 19.078], [6.906, 5.095, 21.711], [10.408, 6.462, 23.182], [10.404, 1.213, 23.194], [6.978, 2.625, 19.483], [1.655, 9.226, 21.425], [0.069, 5.209, 19.592], [6.854, 5.365, 19.636], [1.655, 7.754, 22.814], [3.395, 0.157, 19.551], [1.654, 1.611, 15.625], [8.657, 3.981, 21.428], [1.535, 3.211, 17.008], [0.773, 5.929, 17.293], [8.573, 2.821, 17.353], [6.848, 9.263, 17.679], [5.163, 1.255, 21.233], [8.656, 6.508, 21.228], [3.403, 8.902, 23.244], [7.033, 10.535, 19.487], [3.414, 7.982, 19.228], [5.1, 3.812, 15.281], [6.929, 4.023, 18.09], [1.656, 2.507, 22.819], [8.466, 6.782, 19.133], [5.155, 7.755, 22.817], [1.69, 8.288, 17.45], [3.629, 1.917, 15.938], [10.408, 5.093, 21.711], [3.406, 6.459, 23.186], [1.66, 6.503, 21.228], [10.404, 8.903, 23.241], [3.406, 10.34, 21.716], [10.43, 7.678, 16.87], [6.905, 6.463, 23.185], [6.906, 8.904, 23.243], [8.657, 1.261, 21.233], [1.755, 1.543, 19.106], [1.658, 3.974, 21.424], [10.048, 1.677, 15.622], [3.407, 3.654, 23.241], [3.407, 5.092, 21.711], [8.655, 7.758, 22.813], [5.157, 2.509, 22.815], [3.408, 1.212, 23.186], [8.795, 1.281, 19.201], [1.652, 1.254, 21.236], [6.769, 7.91, 19.262], [5.322, 5.302, 17.622], [6.906, 10.346, 21.718], [10.376, 4.182, 17.861], [10.382, 0.158, 19.629], [10.457, 2.607, 19.127], [8.656, 2.508, 22.82], [5.622, 2.611, 17.358], [3.485, 2.634, 18.863], [6.91, 1.214, 23.193], [1.158, 10.129, 14.712], [5.206, 0.007, 17.654], [1.7, 6.774, 19.107], [9.688, 8.025, 14.996], [5.361, 2.118, 15.551], [3.666, 3.778, 16.955], [2.012, 2.438, 13.836], [6.062, 6.293, 14.98], [10.268, 7.694, 19.001], [10.251, 9.317, 13.967], [7.631, 7.5, 14.657], [5.283, 4.933, 13.955], [8.379, 7.868, 17.295], [5.118, 7.89, 17.299], [3.788, 5.524, 13.411], [3.538, 9.587, 15.672], [6.904, 9.231, 15.43], [5.587, 0.858, 13.681], [2.556, 6.136, 14.43], [4.917, 6.453, 16.276], [3.302, 5.834, 16.073], [1.863, 0.474, 17.443], [7.05, 0.092, 14.36]]}, "run_times": ["melt and quench of 2 cells with the learned potential PET-MAD, 64 runs (164 atoms): 2,439 to 7,395 s each on 4 vCPUs (AMD EPYC, Intel Xeon).", "r²SCAN relaxation, 128 runs (164 atoms): 96 to 941 s each on 16 vCPUs (AMD EPYC, Intel Xeon).", "HSE06 single point, 4 runs (164 atoms): 360 to 808 s each on 16 vCPUs (AMD EPYC, Intel Xeon)."]}